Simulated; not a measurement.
{"formula": "Li2UAt6", "space_group": "P-31m", "property": "refractive index and optical absorption", "method": {"name": "r²SCAN+rVV10 by independent particles, moved to HSE06's gap, without excitons, local fields, phonons or spin–orbit coupling", "program": "dft", "known_error": "In our test on PbTe, whose gap spin–orbit coupling nearly closes, this method falsely made it a solar cell of 28% efficiency."}, "notes": ["Spin–orbit coupling, which is left out, splits a partly filled f shell, and may change the gap and this spectrum markedly.", "The onsets share the error of HSE06's gap. We have no test on such magnets, and in our tests on four magnetic dioxides of actinides HSE06 missed the measured gap by 0.3 eV on average.", "The remaining notes are on the crystal's structure and ground state.", "Nearly all the compounds of At from which the hull is built are copies of like elements' compounds, so a missing competing phase is likelier than usual.", "Spin–orbit coupling, left out unless a result names it, is strong in At. In our r²SCAN tests it raised four astatides' formation energies by 0.2 eV per At atom, lowered KAtF₄'s by as much, and narrowed the astatides' gaps by up to 0.9 eV.", "A partly filled 5f shell has several states in r²SCAN, and a calculation can end in one that is up to 0.1 eV per atom above the lowest, with another gap and another ranking of the magnetic orders.", "The ground state's moments on uranium are the spins alone, without the orbital moments that spin–orbit coupling brings. The real moments on uranium, and their order, may be quite different, or they may vanish.", "The ground state's band edges weren't searched for again with spin–orbit coupling, so its gap with that may be too wide. The ground state's two gaps alone don't show whether spin–orbit coupling has inverted the bands.", "With moments on an open 5f shell, the gap in r²SCAN+rVV10 was typically one to two thirds of HSE06's in our tests, both without spin–orbit coupling, which may narrow them.", "With spin–orbit coupling a gap in r²SCAN+rVV10 is usually too narrow, unless the bands are inverted, so it needn't be nearer the real one than the gap without.", "r²SCAN+rVV10 can choose the wrong magnetic order, or give one to a crystal that really has none."], "caution": "Some of these results are doubtful; see the notes after them.", "structure": {"cell": {"a": 7.511, "c": 7.163}, "sites": [["Li", "2c", "1/3", "2/3", 0], ["U", "1a", 0, 0, 0], ["At", "6k", 0.335, 0, 0.255]], "relaxed_in": "r²SCAN+rVV10", "starting_structure": "a guess, made by putting other elements into another crystal's structure, with its cell estimated from like compounds, by learned potentials and a fit to DFT's volumes"}, "values": {"refractive_index_at_long_wavelengths": 2.22, "electronic_permittivity": 4.91, "refractive_index_at_589_nm": 2.38, "refractive_index_at_589_nm_by_polarisation": {"across c": 2.39, "along c": 2.36}, "birefringence_at_long_wavelengths": 0.028, "birefringence_at_589_nm": 0.034, "abbe_number": null, "onset_of_direct_absorption_at_1_per_μm_eV": 2.25, "onset_above_band_gap_eV": 0.06, "onset_of_direct_absorption_at_10_per_μm_eV": 2.91, "direct_absorption_at_589_nm_per_μm": 0, "efficiency_of_an_ideal_solar_cell_0.5_μm_thick_by_direct_absorption_percent": 12.7}, "ground_state": {"method": "r²SCAN+rVV10", "program": "dft", "energy_above_hull_meV_per_atom": 0, "magnetic_order": "antiferromagnetic"}, "notes_on_the_results": {"notes": ["Spin–orbit coupling takes much of r²SCAN+rVV10's gap, so this spectrum, which lacks it, may be far from the real one.", "Every transition is moved up by 1.28 eV, which makes the least direct gap 2.20 eV, as in HSE06. That is also its band gap, to within 0.02 eV.", "The transition across r²SCAN+rVV10's least direct gap is forbidden or nearly so: its Kane energy 2|p|²/m is under 0.01 eV. The first transition at that point whose mean Kane energy is 1 eV or more lies 2.70 eV higher.", "The polarisations' onsets lie close together: their spread, from where one reaches 1 per μm to where all do, is 0.05 eV.", "Up to 9 eV, the mean ε₂, smoothed by 0.1 eV, has 6 peaks, of which the lowest in energy and the most prominent are 0.30 at 2.3 eV, 3.5 at 4.3 eV, 5.8 at 5.6 eV and 8.1 at 8.2 eV.", "The mean index rises by 0.1516 from 656 to 486 nm, for an Abbe number of 9.1, which doesn't count, since the crystal absorbs at or near those wavelengths.", "Sunlight (AM1.5G) offers 10.8 mA/cm² above the band gap of 2.19 eV, of which a film 500 nm thick on a mirror, with no reflection at its front, absorbs 7.4. With only the radiative loss of a perfect absorber with that gap, a film's efficiency would be 12.7%. That is as uncertain as the absorption near the edge.", "The shift exceeds the gap that it corrects, so the strength of the absorption near the edge is uncertain. Where that absorption is strong, the index is uncertain too, even at long wavelengths. In a magnet one shift for all transitions is crude, and those within an ion's own shell, which colour many such crystals, are missing. Local fields would lower the index and the absorption most for light polarised perpendicular to its layers. In our tests on four layered semiconductors, that index less the one within the layers was 0.2 to 0.6 too high, so a large birefringence may be half the real one, and a small one many times too small or of the wrong sign. With uranium and At, spin–orbit coupling could lower the edge by anything from almost nothing to about 1.2 eV, and no value from this spectrum is corrected for that. If p, d or f levels of uranium and At form a band edge, spin–orbit coupling mixes them, which can brighten a weak or forbidden transition, though not one that parity forbids. r²SCAN+rVV10 misplaces the f levels of uranium, so the transitions from or to them are unreliable.", "The order of its spins splits polarisations that the given structure makes alike, so the spread of the onsets is unsure, and the birefringence may owe something to that order.", "The remaining notes are on the crystal's structure and ground state.", "The spins lie 7.2 Å or more apart and hardly couple, so they would be paramagnetic at all but the lowest temperatures."]}, "run_times": {"this_property": ["HSE06 single point with band energies, 2 runs (18 atoms, 12 k-points, bands at 3 k-points, spin-polarised): 12 to 37 min each on 32 vCPUs (Intel Xeon).", "PBEsol+U single point, 2 runs (18 atoms, 4 k-points, spin-polarised): 28 to 54 s each on 4 vCPUs (Intel Xeon).", "PBEsol+U search for the lowest filling of the orbitals (18 atoms, 4 k-points, spin-polarised, light settings): 4.2 min on 4 vCPUs (Intel Xeon).", "r²SCAN+rVV10 single point with independent-particle optics, 2 runs (18 atoms, 96 k-points, spin-polarised): 3.9 min (1 k-point for the optics, 56 empty bands) and 88 min (141 empty bands, k·p interpolation between the k-points) on 16 vCPUs (Intel Xeon).", "Together these used 51 vCPU-hours."]}}